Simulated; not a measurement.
{"formula": "Rb2Ac2USe6", "space_group": "C2/m", "property": "magnetic ground state among collinear orders", "method": {"name": "r²SCAN+rVV10", "program": "dft", "known_error": "On compounds of Ce, Yb and the actinides in our tests, it told rightly whether a magnet has a net moment or is an antiferromagnet in 29 of 41, and gave moments to 30 of 43 that have no magnetic order."}, "notes": ["The moments are spins alone, and a site's is that within a sphere whose radius is about 0.4 of its atom's shortest bond.", "A label such as Se1 counts that element's sites, in the structure's order.", "The values with spin–orbit coupling rest on a further run, with no atom moved and the spins started along c. All the others leave it out. A small change in an actinide's spin doesn't show that the coupling matters little.", "A partly filled 5f shell has several states in r²SCAN, and a calculation can end in one that is up to 0.1 eV per atom above the lowest, with another gap and another ranking of the magnetic orders.", "The moments on uranium are the spins alone, without the orbital moment, which opposes the spin and is usually as large or larger. The real moments on uranium, and their order, may be quite different, or they may vanish.", "r²SCAN puts the filled 5f levels of uranium too high and the empty ones too low, so the real gap may be much wider than r²SCAN's.", "With spin–orbit coupling a gap in r²SCAN+rVV10 is usually too narrow, so it needn't be nearer the real one than the gap without."], "caution": "Some of these results are doubtful; see the notes after them.", "structure": {"cell": {"a": 7.755, "b": 13.273, "c": 8.37, "beta": 108.23}, "sites": [["Rb", "4g", 0, 0.1714, 0], ["Ac", "4h", 0, 0.3343, 0.5], ["U", "2c", 0, 0, 0.5], ["Se", "4i", 0.2373, 0, 0.2998], ["Se", "8j", 0.2231, 0.1566, 0.7009]], "relaxed_in": "r²SCAN+rVV10", "starting_structure": "a calculated one from the Alexandria database"}, "values": {"magnetic_order": "antiferromagnetic", "kind_of_order_is_decided_in_this_method": false, "net_moment_μB_per_formula_unit": 0.0, "site_moments_μB": {"U": [2.01, -2.01], "Se1": [0.03, -0.03]}, "with_spin_orbit": {"sizes_of_spin_moments_μB": {"U": 1.87}}, "without_it_on_the_same_k_points": {"sizes_of_spin_moments_μB": {"U": 2.01}}, "list_of_orders": [{"order": "spins opposed in half of the U–U pairs at 7.66 Å and none at 8.39 Å", "energy_meV_per_magnetic_atom": -0.3}, {"order": "the ground state's order (spins opposed in half of the U–U pairs at 7.66 Å and all at 8.39 Å)", "energy_meV_per_magnetic_atom": -0.3}, {"order": "spins opposed in all of the U–U pairs at 7.66 Å and none at 8.39 Å", "energy_meV_per_magnetic_atom": -0.2}, {"order": "spins opposed in all of the U–U pairs at 7.66 Å and all at 8.39 Å", "energy_meV_per_magnetic_atom": -0.1}, {"order": "parallel spins", "energy_meV_per_magnetic_atom": 0}]}, "ground_state": {"method": "r²SCAN+rVV10", "program": "dft", "energy_above_hull_meV_per_atom": 60}, "notes_on_the_results": {"notes": ["By their coarse meshes of k-points, the list's energies can be several meV off.", "The magnetic order is undecided, since the orders that were compared may have ended in different structures or states. The values are for the one that ends lowest. Spins are opposed in half of the U–U pairs at 7.69 Å and in all at 7.76 Å. The spins form alternating (1 1 −1) layers, 5.8 Å apart. With its spins parallel, the net moment is 2.00 μB per formula unit, which counts the spin outside the spheres too.", "This is the lowest state found from seven collinear starts. The list's distances and energies, per U, are from rougher runs with fewer k-points, on the structure relaxed from parallel spins. With the two compared states relaxed and with the full k-points, this state lies 47 meV per U below parallel spins. The list leaves out further states, from 0.0 up.", "In its magnetic order, a distortion strains the crystal by up to 0.2%, which is averaged out in the structure that is given.", "The spins lie far apart for so large a coupling. So the final difference probably comes from a distortion or a state that only one of the orders reached.", "The ground state's band edges weren't searched for again with spin–orbit coupling, so its gap with that may be too wide."]}}